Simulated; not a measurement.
{"series": "ZnO with 2n Li on cation sites and n anion vacancies, in a cell of 48 formula units, stress-free", "what_changes": "the number n", "about": "These values are gathered from the members' own records, and the series may have further members that aren't given here. A pair of members is compared in the methods that have both. The methods disagree on it if two put it in opposite orders, each by more than any stated margin, and it's otherwise too close to tell if one is within that margin. Signs are counted likewise. A percentage is null where the mean size is within the margin. Agreement between methods doesn't show that they're right.", "quantities": [{"quantity": "the rock salt phase's energy over the wurtzite phase's, in meV per formula unit", "methods_and_checks": ["DFT, from structures that the learned potential PET-MAD proposed. Each semilocal functional has its own relaxations, and any other method is a single point on those of r²SCAN+rVV10. Rock salt's cations are always quasi-random. The nearest checks against measurements follow, for r²SCAN+rVV10. The dopant's share past which rock salt is lower than wurtzite, against where it first appears in films: 33% off on 4 values (mark 25%). This missed our marks. It's 49% against 35 to 40% in AlScN, 37% against 58% in ZnMgO, and 19% against 30% in AlCrN."], "members": [{"member": "n = 0 (Zn48O48)", "r²SCAN+rVV10": 151.7, "r²SCAN": 205.9, "PBEsol": 224.2, "LDA": 216.7, "HSE06": 263.4, "RPA@r²SCAN": 161.8}, {"member": "n = 1 (Zn46Li2O47)", "r²SCAN+rVV10": 117.8, "r²SCAN": 171.0, "PBEsol": 188.2, "LDA": 177.0, "HSE06": 229.9}, {"member": "n = 2 (Zn44Li4O46)", "r²SCAN+rVV10": 88.4, "r²SCAN": 139.4, "PBEsol": 154.7, "LDA": 141.1, "HSE06": 199.6}], "agreement": {"margin": 2.0, "all methods": {"on_each_member's_sign": {"agree": 3, "disagree": 0}, "on_each_pair's_order": {"agree": 3, "disagree": 0}}, "r²SCAN against r²SCAN+rVV10": {"on_each_member's_sign": {"agree": 3, "disagree": 0}, "on_each_pair's_order": {"agree": 3, "disagree": 0}, "mean_difference": 52.8, "mean_absolute_difference_as_percent_of_the_mean_size": 44.3, "mean_absolute_difference_in_changes_between_members_as_percent_of_their_mean_size": 5.1}, "PBEsol against r²SCAN+rVV10": {"on_each_member's_sign": {"agree": 3, "disagree": 0}, "on_each_pair's_order": {"agree": 3, "disagree": 0}, "mean_difference": 69.7, "mean_absolute_difference_as_percent_of_the_mean_size": 58.5, "mean_absolute_difference_in_changes_between_members_as_percent_of_their_mean_size": 9.8}, "LDA against r²SCAN+rVV10": {"on_each_member's_sign": {"agree": 3, "disagree": 0}, "on_each_pair's_order": {"agree": 3, "disagree": 0}, "mean_difference": 59.0, "mean_absolute_difference_as_percent_of_the_mean_size": 49.4, "mean_absolute_difference_in_changes_between_members_as_percent_of_their_mean_size": 19.4}, "HSE06 against r²SCAN+rVV10": {"on_each_member's_sign": {"agree": 3, "disagree": 0}, "on_each_pair's_order": {"agree": 3, "disagree": 0}, "mean_difference": 112.0, "mean_absolute_difference_as_percent_of_the_mean_size": 93.6, "mean_absolute_difference_in_changes_between_members_as_percent_of_their_mean_size": 1.4}}}, {"quantity": "the wurtzite phase's gap, in eV", "methods_and_checks": ["DFT, from structures that the learned potential PET-MAD proposed. Each semilocal functional has its own relaxations, and any other method is a single point on those of r²SCAN+rVV10. The gap counts a defect's level. The nearest checks against measurements follow. The HSE06 gap, against AlScN, AlBN, AlYN and ZnMgO films: 12% off on 13 values (mark 10%); the changes are 39% off; 7 of 8 go the right way. This missed our marks."], "members": [{"member": "n = 0 (Zn48O48)", "r²SCAN+rVV10": 1.21, "r²SCAN": 1.26, "PBEsol": 0.72, "LDA": 0.81, "HSE06": 2.57, "G₀W₀@r²SCAN": 3.09}, {"member": "n = 1 (Zn46Li2O47)", "r²SCAN+rVV10": 1.18, "r²SCAN": 1.24, "PBEsol": 0.75, "LDA": 0.82, "HSE06": 2.51}, {"member": "n = 2 (Zn44Li4O46)", "r²SCAN+rVV10": 1.18, "r²SCAN": 1.25, "PBEsol": 0.78, "LDA": 0.84, "HSE06": 2.5}], "agreement": {"margin": 0.03, "all methods": {"on_each_member's_sign": {"agree": 3, "disagree": 0}, "on_each_pair's_order": {"agree": 0, "disagree": 1, "too_close_to_tell": 2}}, "r²SCAN against r²SCAN+rVV10": {"on_each_member's_sign": {"agree": 3, "disagree": 0}, "on_each_pair's_order": {"agree": 0, "disagree": 0, "too_close_to_tell": 3}, "mean_difference": 0.06, "mean_absolute_difference_as_percent_of_the_mean_size": 5.0, "mean_absolute_difference_in_changes_between_members_as_percent_of_their_mean_size": null}, "PBEsol against r²SCAN+rVV10": {"on_each_member's_sign": {"agree": 3, "disagree": 0}, "on_each_pair's_order": {"agree": 0, "disagree": 0, "too_close_to_tell": 3}, "mean_difference": -0.44, "mean_absolute_difference_as_percent_of_the_mean_size": 37.0, "mean_absolute_difference_in_changes_between_members_as_percent_of_their_mean_size": null}, "LDA against r²SCAN+rVV10": {"on_each_member's_sign": {"agree": 3, "disagree": 0}, "on_each_pair's_order": {"agree": 0, "disagree": 0, "too_close_to_tell": 3}, "mean_difference": -0.367, "mean_absolute_difference_as_percent_of_the_mean_size": 30.8, "mean_absolute_difference_in_changes_between_members_as_percent_of_their_mean_size": null}, "HSE06 against r²SCAN+rVV10": {"on_each_member's_sign": {"agree": 3, "disagree": 0}, "on_each_pair's_order": {"agree": 0, "disagree": 0, "too_close_to_tell": 3}, "mean_difference": 1.34, "mean_absolute_difference_as_percent_of_the_mean_size": 112.3, "mean_absolute_difference_in_changes_between_members_as_percent_of_their_mean_size": null}}}, {"quantity": "the barrier to uniform reversal by the layered hexagonal structure, in meV per formula unit", "methods_and_checks": ["DFT, from structures that the learned potential PET-MAD proposed. Each semilocal functional has its own relaxations, and any other method is a single point on those of r²SCAN+rVV10. A barrier is its top over the starting state, so it leaves out the larger climb from any lower structure on the way. Barriers have no measured values. The nearest checks against measurements follow, for r²SCAN+rVV10. The steepest slope of a uniform reversal's energy against its polarisation, in stress-free cells, against alloy films' coercive fields: 4.0 times as large on 9 values (mark 50%). This missed our marks. In clamped AlScN it's 6 times. Films switch by nuclei and moving walls. That slope's relative changes, against those of coercive fields: the changes are 39% off; 12 of 14 go the right way. This met our marks."], "members": [{"member": "n = 0 (Zn48O48)", "r²SCAN+rVV10": 107.6, "r²SCAN": 118.8, "PBEsol": 121.7, "LDA": 124.4, "HSE06": 131.2, "RPA@r²SCAN": 106.7}, {"member": "n = 1 (Zn46Li2O47)", "r²SCAN+rVV10": 86.7, "r²SCAN": 98.1, "PBEsol": 101.8, "LDA": 102.2, "HSE06": 111.2}, {"member": "n = 2 (Zn44Li4O46)", "r²SCAN+rVV10": 80.9, "r²SCAN": 91.8, "PBEsol": 94.6, "LDA": 94.8, "HSE06": 104.5}], "agreement": {"margin": 2.0, "all methods": {"on_each_member's_sign": {"agree": 3, "disagree": 0}, "on_each_pair's_order": {"agree": 3, "disagree": 0}}, "r²SCAN against r²SCAN+rVV10": {"on_each_member's_sign": {"agree": 3, "disagree": 0}, "on_each_pair's_order": {"agree": 3, "disagree": 0}, "mean_difference": 11.2, "mean_absolute_difference_as_percent_of_the_mean_size": 12.2, "mean_absolute_difference_in_changes_between_members_as_percent_of_their_mean_size": 1.9}, "PBEsol against r²SCAN+rVV10": {"on_each_member's_sign": {"agree": 3, "disagree": 0}, "on_each_pair's_order": {"agree": 3, "disagree": 0}, "mean_difference": 14.3, "mean_absolute_difference_as_percent_of_the_mean_size": 15.6, "mean_absolute_difference_in_changes_between_members_as_percent_of_their_mean_size": 5.2}, "LDA against r²SCAN+rVV10": {"on_each_member's_sign": {"agree": 3, "disagree": 0}, "on_each_pair's_order": {"agree": 3, "disagree": 0}, "mean_difference": 15.4, "mean_absolute_difference_as_percent_of_the_mean_size": 16.8, "mean_absolute_difference_in_changes_between_members_as_percent_of_their_mean_size": 10.9}, "HSE06 against r²SCAN+rVV10": {"on_each_member's_sign": {"agree": 3, "disagree": 0}, "on_each_pair's_order": {"agree": 3, "disagree": 0}, "mean_difference": 23.9, "mean_absolute_difference_as_percent_of_the_mean_size": 26.1, "mean_absolute_difference_in_changes_between_members_as_percent_of_their_mean_size": 3.4}}}, {"quantity": "the barrier on the lowest free path found, in meV per formula unit", "methods_and_checks": ["DFT, from structures that the learned potential PET-MAD proposed. Each semilocal functional has its own relaxations, and any other method is a single point on those of r²SCAN+rVV10. A barrier is its top over the starting state, so it leaves out the larger climb from any lower structure on the way. On a free path the rows of atoms needn't reverse in step, so its barrier depends on the cell's size. The main method is r²SCAN+rVV10. The other methods have only the saddle that is highest in the main one. Barriers have no measured values. The nearest checks against measurements follow, for r²SCAN+rVV10. The steepest slope of a uniform reversal's energy against its polarisation, in stress-free cells, against alloy films' coercive fields: 4.0 times as large on 9 values (mark 50%). This missed our marks. In clamped AlScN it's 6 times. Films switch by nuclei and moving walls. That slope's relative changes, against those of coercive fields: the changes are 39% off; 12 of 14 go the right way. This met our marks."], "members": [{"member": "n = 0 (Zn48O48)", "r²SCAN+rVV10": 66.9, "r²SCAN": 61.9, "PBEsol": 59.8, "LDA": 67.2, "HSE06": 55.7}, {"member": "n = 1 (Zn46Li2O47)", "r²SCAN+rVV10": 57.3, "r²SCAN": 52.8, "PBEsol": 51.1, "LDA": 57.5, "HSE06": 46.8}, {"member": "n = 2 (Zn44Li4O46)", "r²SCAN+rVV10": 51.6, "r²SCAN": 46.9, "PBEsol": 45.0, "LDA": 52.0, "HSE06": 40.5}], "agreement": {"margin": 2.0, "all methods": {"on_each_member's_sign": {"agree": 3, "disagree": 0}, "on_each_pair's_order": {"agree": 3, "disagree": 0}}, "r²SCAN against r²SCAN+rVV10": {"on_each_member's_sign": {"agree": 3, "disagree": 0}, "on_each_pair's_order": {"agree": 3, "disagree": 0}, "mean_difference": -4.73, "mean_absolute_difference_as_percent_of_the_mean_size": 8.1, "mean_absolute_difference_in_changes_between_members_as_percent_of_their_mean_size": 3.3}, "PBEsol against r²SCAN+rVV10": {"on_each_member's_sign": {"agree": 3, "disagree": 0}, "on_each_pair's_order": {"agree": 3, "disagree": 0}, "mean_difference": -6.63, "mean_absolute_difference_as_percent_of_the_mean_size": 11.3, "mean_absolute_difference_in_changes_between_members_as_percent_of_their_mean_size": 5.9}, "LDA against r²SCAN+rVV10": {"on_each_member's_sign": {"agree": 3, "disagree": 0}, "on_each_pair's_order": {"agree": 3, "disagree": 0}, "mean_difference": 0.3, "mean_absolute_difference_as_percent_of_the_mean_size": 0.5, "mean_absolute_difference_in_changes_between_members_as_percent_of_their_mean_size": 1.3}, "HSE06 against r²SCAN+rVV10": {"on_each_member's_sign": {"agree": 3, "disagree": 0}, "on_each_pair's_order": {"agree": 3, "disagree": 0}, "mean_difference": -10.9, "mean_absolute_difference_as_percent_of_the_mean_size": 18.7, "mean_absolute_difference_in_changes_between_members_as_percent_of_their_mean_size": 4.6}}}, {"quantity": "the polarisation that reverses by the layered hexagonal structure, in μC/cm²", "methods_and_checks": ["DFT, from structures that the learned potential PET-MAD proposed. Each semilocal functional has its own relaxations, and any other method is a single point on those of r²SCAN+rVV10. The nearest checks against measurements follow, for r²SCAN+rVV10. The polarisation, against the remanent one of AlScN, AlBN, AlYN, AlGdN, GaScN and ZnMgO films: 7% off on 15 values (mark 10%); the changes are 37% off; 6 of 6 go the right way. This met our marks."], "members": [{"member": "n = 0 (Zn48O48)", "r²SCAN+rVV10": 85.4, "r²SCAN": 84.9, "PBEsol": 85.6, "LDA": 88.3}, {"member": "n = 1 (Zn46Li2O47)", "r²SCAN+rVV10": 82.6, "r²SCAN": 82.0, "PBEsol": 82.7, "LDA": 85.2}, {"member": "n = 2 (Zn44Li4O46)", "r²SCAN+rVV10": 81.3, "r²SCAN": 80.7, "PBEsol": 81.5, "LDA": 84.1}], "agreement": {"margin": 0.3, "all methods": {"on_each_member's_sign": {"agree": 3, "disagree": 0}, "on_each_pair's_order": {"agree": 3, "disagree": 0}}, "r²SCAN against r²SCAN+rVV10": {"on_each_member's_sign": {"agree": 3, "disagree": 0}, "on_each_pair's_order": {"agree": 3, "disagree": 0}, "mean_difference": -0.567, "mean_absolute_difference_as_percent_of_the_mean_size": 0.7, "mean_absolute_difference_in_changes_between_members_as_percent_of_their_mean_size": 2.4}, "PBEsol against r²SCAN+rVV10": {"on_each_member's_sign": {"agree": 3, "disagree": 0}, "on_each_pair's_order": {"agree": 3, "disagree": 0}, "mean_difference": 0.167, "mean_absolute_difference_as_percent_of_the_mean_size": 0.2, "mean_absolute_difference_in_changes_between_members_as_percent_of_their_mean_size": 2.4}, "LDA against r²SCAN+rVV10": {"on_each_member's_sign": {"agree": 3, "disagree": 0}, "on_each_pair's_order": {"agree": 3, "disagree": 0}, "mean_difference": 2.77, "mean_absolute_difference_as_percent_of_the_mean_size": 3.3, "mean_absolute_difference_in_changes_between_members_as_percent_of_their_mean_size": 7.3}}}]}